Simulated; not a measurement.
{"formula": "Rb3K2IO6", "space_group": "C2/m", "property": "relaxed structure and formation energy", "method": {"name": "r²SCAN", "program": "dft", "known_error": "On oxides and halides in our tests, it missed measured formation enthalpies by 0.07 eV per atom and volumes by 1% on average. Its competing phases and elements may have used any of our builds. Put on one zero, their energies agreed within 0.13 meV per atom in nine of ten, but about one magnetic run in fifty ended in another state."}, "notes": ["A learned potential took the relaxation's first steps, and DFT finished it. No distortion of lower symmetry was looked for, except any that an order of spins or orbitals brings, so the crystal may be unstable against one.", "The values with spin–orbit coupling rest on a further run, with no atom moved. All the others leave it out.", "The hull is built from a list of measured and predicted phases of these elements, in the same method. Most of those were relaxed by a learned potential and then loosely by DFT, which in a few left the potential's cell as it was.", "A label such as Rb1 counts that element's sites, in the structure's order.", "The formation energy is relative to bcc Rb, bcc K, solid I₂ and O₂ molecules.", "Our list of phases has no other structure of this formula, so none was compared.", "The gap in r²SCAN is typically 20 to 30% too narrow, by our tests."], "values": {"formation_energy_eV_per_atom": -1.329, "energy_above_hull_meV_per_atom": 1, "cohesive_energy_eV_per_atom": 3.18, "band_gap_eV": 2.39, "gap_is_direct": false, "least_direct_gap_eV": 2.42, "density_g_per_cm3": 4.2, "volume_Å3_per_atom": 18.38, "magnetic_order": "none", "formation_energy_with_spin_orbit_eV_per_atom": -1.321, "band_gap_with_spin_orbit_eV": 2.4, "least_direct_gap_with_spin_orbit_eV": 2.43, "dimensions_of_bonding": 3, "is_polar": false, "nearest_neighbours_Å": {"I–O": 1.91, "K–O": 2.72, "Rb–O": 2.75}, "neighbours": {"Rb1": "6 O (4 at 2.75 and 2 at 3.39 Å)", "Rb2": "6 O (2 at 2.77, 2 at 2.78 and 2 at 3.29 Å)", "K": "6 O (2 at 2.72, 2 at 2.74 and 2 at 2.75 Å)", "I": "6 O at 1.91 Å [IO₆ octahedron]", "O1": "1 I at 1.91 Å, 2 K at 2.75 Å and 3 Rb (2 at 2.78 and 1 at 3.39 Å)", "O2": "1 I at 1.91 Å, 2 K at 2.72 and 2.74 Å and 3 Rb (1 at 2.75, 1 at 2.77 and 1 at 3.29 Å)"}, "shortest_distances_of_other_pairs_Å": {"Rb–Rb": 3.61, "K–K": 3.67, "Rb–K": 3.69, "Rb–I": 3.75}, "lowest_mixture_of_other_formulas": [{"formula": "Rb2K3IO6", "space_group": "C2/m", "share_of_atoms": 0.667, "formation_energy_eV_per_atom": -1.347, "structure_is_from": "OQMD"}, {"formula": "Rb5IO6", "space_group": "C2/m", "share_of_atoms": 0.333, "formation_energy_eV_per_atom": -1.295, "structure_is_by_analogy": true}], "energy_above_that_mixture_meV_per_atom": 1}, "structure": {"cell": {"a": 6.507, "b": 11.102, "c": 6.475, "beta": 109.46}, "sites": [["Rb", "2a", 0, 0, 0], ["Rb", "4g", 0, 0.3252, 0], ["K", "4h", 0, 0.1653, 0.5], ["I", "2d", 0, 0.5, 0.5], ["O", "4i", 0.3229, 0, 0.6842], ["O", "8j", 0.1814, 0.378, 0.6794]], "relaxed_in": "r²SCAN", "before_relaxation": {"source": "a calculated one from the Alexandria database", "space_group": "C2/m", "cell": {"a": 6.615, "b": 11.325, "c": 6.586, "beta": 109.75}, "sites": [["Rb", "2a", 0, 0, 0], ["Rb", "4g", 0, 0.3303, 0], ["K", "4h", 0, 0.1661, 0.5], ["I", "2d", 0, 0.5, 0.5], ["O", "4i", 0.322, 0, 0.6817], ["O", "8j", 0.1811, 0.3785, 0.6806]]}}, "notes_on_the_results": {"notes": ["The relaxed crystal is itself among the listed phases, one from Alexandria.", "No moments survive from a start with parallel spins.", "The band gap is indirect, from the zone-boundary point k = (0, 1, 0.5) to Γ. The least direct gap lies at Γ. Here k is in the reciprocal axes of the conventional cell."]}, "run_times": {"relaxation_and_ground_state": ["The learned potential PET-MAD, first guess at the structure, which DFT may not use (12 atoms): 18 s on 4 vCPUs (AMD EPYC).", "r²SCAN single point, 3 runs (12 atoms): from 6 s (3×3×3 k-mesh) to 37 s (192 k-points) on 4 vCPUs (Intel Xeon), summing to 58 s.", "r²SCAN relaxation (12 atoms, 36 k-points, 5 steps): 17 s on 4 vCPUs (Intel Xeon).", "r²SCAN single point with band energies (12 atoms, 36 k-points, bands at 107 k-points): 9 s on 16 vCPUs (AMD EPYC).", "r²SCAN single point with band energies (12 atoms, 36 k-points, bands at 56 k-points): 21 s on 4 vCPUs (Intel Xeon).", "r²SCAN+SOC single point with band energies (12 atoms, 3×3×3 k-mesh, bands at 11 k-points): 7 s on 16 vCPUs (AMD EPYC).", "Together these used 12 vCPU-minutes."]}}